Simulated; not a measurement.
{"material": "W(110) on RhSi(110) (FeSi structure)", "family": "metal films on silicides and a germanide", "design": {"metal": "W(110)", "substrate": "RhSi(110)"}, "interface": "W(110) on RhSi(110) (FeSi structure)", "metal_structure": "bcc", "model": "A clean film on a clean face, at 0 K. It is strained to a common cell with at least six of its atoms to a layer, and never to a smaller one or a multiple of that, even where the two lattices match, so it usually meets the face at many different sites. The work of adhesion is the work to part them, or twice the metal's surface energy if that is less. The contact angle follows from it by the Young–Dupré equation.", "method": "r²SCAN+rVV10 with PAW at 450 eV, in the DFT code. The learned potential PET-MAD searched for the face's reconstruction and the film's placing, and DFT relaxed the lowest that it found, with the ceramic's lower half held and the film's outer layers rigid. There is no dipole correction. Each material's crystal and surface energy, and an insulator's band edges, were calculated once beforehand, and aren't among this design's timed runs.", "check_against_measurements": {"summary": "No measurement of wetting was found for these crystals, so the values are unchecked. On insulating oxides and halides, the same method's changes were 0.73 J/m² off, against 0.84 for predicting none.", "properties": {}}, "work_of_adhesion_J_per_m2": 4.07, "work_to_part_J_per_m2": 4.07, "work_to_part_before_sides_relax_J_per_m2": 4.49, "work_to_part_by_PET_MAD_J_per_m2": 3.54, "given_back_as_sides_relax_J_per_m2": {"film": 0.17, "ceramic": 0.25}, "contact_angle_degrees": 88, "metal_surface_energy_J_per_m2": 3.91, "ceramic_surface_energy_mean_of_both_faces_J_per_m2": 1.93, "first_layer_above_highest_ceramic_atom_angstrom": 1.91, "first_layer_to_nearest_ceramic_atom": {"W–Si": {"least_angstrom": 2.38, "mean_angstrom": 2.58, "film_atoms": 9, "film_atoms_near_the_least": 8, "near_means_within_angstrom": 0.35}, "W–Rh": {"least_angstrom": 2.68, "mean_angstrom": 2.93, "film_atoms": 9, "film_atoms_near_the_least": 8, "near_means_within_angstrom": 0.35}}, "in_the_top_angstrom_of_a_cell_of_the_bare_face": "2 Si and 1 Rh", "area_angstrom2": 61.7, "film_principal_strains": [-0.0146, -0.0146], "angle_as_laid_between_film_shortest_in_plane_bond_and_face_shortest_repeat_degrees": 15.8, "k_mesh": [3, 3, 1], "crystals": ["RhSi is indexed in P213, with a = 4.672 Å, as DFT relaxed it. It started from the Materials Project's entry mp-1483, which PET-MAD relaxed first."], "structure_relaxed_by_PET_MAD": {"cell_angstrom": [[-6.608, 4.672, 0.0], [-6.608, -4.672, 0.0], [0.0, 0.0, 28.755]], "elements": ["Si", "Si", "Si", "Si", "Rh", "Rh", "Rh", "Rh", "Rh", "Rh", "Si", "Si", "Rh", "Rh", "Si", "Si", "Si", "Si", "Si", "Si", "Rh", "Rh", "Rh", "Rh", "Rh", "Rh", "Si", "Si", "Rh", "Rh", "Si", "Si", "Si", "Si", "Si", "Si", "Rh", "Rh", "Rh", "Rh", "Rh", "Rh", "Si", "Si", "Rh", "Rh", "Si", "Si", "W", "W", "W", "W", "W", "W", "W", "W", "W", "W", "W", "W", "W", "W", "W", "W", "W", "W", "W", "W", "W", "W", "W", "W", "W", "W", "W", "W", "W", "W", "W", "W", "W", "W", "W", "W"], "positions_angstrom": [[-8.374, -1.664, 5.5], [-8.374, 3.009, 5.5], [-10.993, -0.684, 6.058], [-4.385, -0.684, 6.058], [-2.353, 0.662, 6.05], [-8.96, 0.662, 6.05], [-4.891, 1.703, 6.742], [-4.891, -2.969, 6.742], [-6.622, -0.717, 6.918], [-6.622, 3.955, 6.918], [-7.163, -3.106, 7.457], [-7.163, 1.567, 7.457], [-9.216, -1.643, 7.741], [-2.608, -1.643, 7.741], [-3.304, 0.719, 8.247], [-9.912, 0.719, 8.247], [-4.988, 3.056, 8.676], [-4.988, -1.616, 8.676], [-7.646, -0.751, 9.295], [-7.646, 3.922, 9.295], [-5.649, 0.64, 9.315], [-12.257, 0.64, 9.315], [-8.26, -3.05, 9.936], [-8.26, 1.622, 9.936], [-9.939, -0.729, 10.304], [-3.339, -0.736, 10.299], [-3.92, 1.582, 10.895], [-10.533, 1.571, 10.918], [-5.935, 2.98, 11.01], [-5.968, -1.644, 11.018], [-6.582, -3.979, 11.579], [-6.591, 0.696, 11.656], [-8.238, -1.601, 12.002], [-8.225, 3.055, 11.928], [-11.022, -0.801, 12.736], [-4.493, -0.738, 12.713], [-2.318, 0.685, 12.449], [-8.929, 0.669, 12.504], [-5.01, 1.608, 13.422], [-5.028, -3.061, 13.303], [-6.645, -0.666, 13.823], [-6.654, 3.99, 13.686], [-7.223, -3.135, 14.27], [-7.256, 1.685, 14.379], [-9.267, -1.718, 14.2], [-2.664, -1.664, 14.083], [-3.226, 0.533, 14.543], [-9.953, 0.708, 14.609], [-19.946, 0.457, 16.538], [-17.758, -1.068, 16.379], [-17.054, 1.565, 16.606], [-15.53, -2.673, 16.585], [-14.788, -0.042, 16.418], [-20.705, -2.087, 16.521], [-12.618, -1.628, 16.446], [-18.538, -3.685, 16.369], [-22.912, -0.56, 16.666], [-21.42, -0.045, 18.809], [-19.213, -1.613, 18.73], [-18.499, 0.982, 18.776], [-17.043, -3.146, 18.75], [-16.294, -0.566, 18.728], [-15.552, 2.022, 18.79], [-14.086, -2.109, 18.752], [-13.359, 0.478, 18.718], [-11.186, -1.071, 18.776], [-19.969, 0.475, 21.02], [-17.766, -1.082, 21.02], [-17.032, 1.514, 21.02], [-15.564, -2.64, 21.02], [-14.829, -0.044, 21.02], [-20.703, -2.12, 21.02], [-12.627, -1.601, 21.02], [-18.5, -3.678, 21.02], [-22.906, -0.563, 21.02], [-21.437, -0.044, 23.255], [-19.235, -1.601, 23.255], [-18.5, 0.994, 23.255], [-17.032, -3.159, 23.255], [-16.298, -0.563, 23.255], [-15.564, 2.033, 23.255], [-14.095, -2.121, 23.255], [-13.361, 0.475, 23.255], [-11.158, -1.082, 23.255]]}, "structure_relaxed_by_DFT": {"cell_angstrom": [[-6.608, 4.672, 0.0], [-6.608, -4.672, 0.0], [0.0, 0.0, 28.755]], "elements": ["Si", "Si", "Si", "Si", "Rh", "Rh", "Rh", "Rh", "Rh", "Rh", "Si", "Si", "Rh", "Rh", "Si", "Si", "Si", "Si", "Si", "Si", "Rh", "Rh", "Rh", "Rh", "Rh", "Rh", "Si", "Si", "Rh", "Rh", "Si", "Si", "Si", "Si", "Si", "Si", "Rh", "Rh", "Rh", "Rh", "Rh", "Rh", "Si", "Si", "Rh", "Rh", "Si", "Si", "W", "W", "W", "W", "W", "W", "W", "W", "W", "W", "W", "W", "W", "W", "W", "W", "W", "W", "W", "W", "W", "W", "W", "W", "W", "W", "W", "W", "W", "W", "W", "W", "W", "W", "W", "W"], "positions_angstrom": [[-8.374, -1.664, 5.5], [-8.374, 3.009, 5.5], [-10.993, -0.684, 6.058], [-4.385, -0.684, 6.058], [-2.353, 0.662, 6.05], [-8.96, 0.662, 6.05], [-4.891, 1.703, 6.742], [-4.891, -2.969, 6.742], [-6.622, -0.717, 6.918], [-6.622, 3.955, 6.918], [-7.163, -3.106, 7.457], [-7.163, 1.567, 7.457], [-9.216, -1.643, 7.741], [-2.608, -1.643, 7.741], [-3.304, 0.719, 8.247], [-9.912, 0.719, 8.247], [-4.988, 3.056, 8.676], [-4.988, -1.616, 8.676], [-7.646, -0.751, 9.295], [-7.646, 3.922, 9.295], [-5.649, 0.64, 9.315], [-12.257, 0.64, 9.315], [-8.26, -3.05, 9.936], [-8.26, 1.622, 9.936], [-9.926, -0.739, 10.327], [-3.333, -0.732, 10.307], [-3.921, 1.573, 10.926], [-10.516, 1.563, 10.922], [-5.948, 3.013, 10.975], [-5.956, -1.674, 10.983], [-6.581, -3.991, 11.578], [-6.587, 0.675, 11.618], [-8.216, -1.61, 12.014], [-8.199, 3.056, 11.939], [-10.987, -0.799, 12.693], [-4.466, -0.772, 12.654], [-2.273, 0.662, 12.464], [-8.875, 0.689, 12.504], [-4.995, 1.588, 13.254], [-5.02, -3.072, 13.279], [-6.603, -0.699, 13.823], [-6.618, 3.963, 13.735], [-7.194, -3.146, 14.258], [-7.212, 1.651, 14.345], [-9.263, -1.765, 14.195], [-2.652, -1.67, 14.11], [-3.325, 0.513, 14.535], [-9.934, 0.689, 14.579], [-19.939, 0.492, 16.527], [-17.754, -1.074, 16.396], [-17.043, 1.576, 16.606], [-15.53, -2.646, 16.578], [-14.769, -0.051, 16.401], [-20.68, -2.056, 16.49], [-12.605, -1.598, 16.408], [-18.513, -3.681, 16.355], [-22.902, -0.561, 16.619], [-21.405, -0.038, 18.774], [-19.201, -1.599, 18.718], [-18.49, 0.991, 18.758], [-17.029, -3.14, 18.727], [-16.28, -0.551, 18.71], [-15.538, 2.037, 18.757], [-14.074, -2.095, 18.73], [-13.344, 0.496, 18.69], [-11.168, -1.06, 18.754], [-19.952, 0.486, 20.998], [-17.75, -1.072, 20.998], [-17.016, 1.524, 20.998], [-15.547, -2.629, 20.998], [-14.813, -0.034, 20.998], [-20.687, -2.11, 20.998], [-12.61, -1.591, 20.998], [-18.484, -3.668, 20.998], [-22.889, -0.553, 20.998], [-21.421, -0.034, 23.234], [-19.218, -1.591, 23.234], [-18.484, 1.005, 23.234], [-17.016, -3.149, 23.234], [-16.282, -0.553, 23.234], [-15.547, 2.043, 23.234], [-14.079, -2.11, 23.234], [-13.345, 0.486, 23.234], [-11.142, -1.072, 23.234]]}, "notes_on_the_results": {"warnings": ["The ceramic itself would cleave for less than the work of adhesion, at 3.87 J/m²."]}, "run_times": ["search of a film's placings with PET-MAD (84 atoms): 56 s on 16 vCPUs (AMD EPYC).", "r²SCAN+rVV10 relaxation of a slab, 5 runs (36 to 84 atoms): 77 to 427 s each on 16 vCPUs (AMD EPYC, Intel Xeon)."]}